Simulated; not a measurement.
{"formula": "La5Y", "space_group": "Cmmm", "property": "relaxed structure and formation energy", "method": {"name": "r²SCAN", "program": "dft", "known_error": "On alloys and other crystals with few anions or none in our tests, it missed measured formation enthalpies by 0.05 eV per atom and volumes by 1.5% on average. Its competing phases and elements may have used any of our builds. Put on one zero, their energies agreed within 0.13 meV per atom in nine of ten, but about one magnetic run in fifty ended in another state."}, "notes": ["The hull is built from a list of measured and predicted phases of these elements, in the same method. Most of those were relaxed by a learned potential and then loosely by DFT, which in a few left the potential's cell as it was.", "In our tests the cohesive energies of 22 transition metals missed by 0.4 eV per atom on average, and a compound carries its elements' errors in proportion.", "The states at the Fermi level are averaged over about 0.1 eV.", "A label such as La1 counts that element's sites, in the structure's order.", "The formation energy is relative to double hcp La and hcp Y (ferromagnetic in r²SCAN, unlike the real metal; the moments lower that metal by about 40 meV per Y atom).", "r²SCAN can give a metal moments that are too large, or that the real one lacks, and can choose the wrong order."], "caution": "Some of these results are doubtful; see the notes after them.", "structure": {"cell": {"a": 5.35, "b": 15.633, "c": 5.342}, "sites": [["La", "2a", 0, 0, 0], ["La", "4i", 0, 0.3338, 0], ["La", "4j", 0, 0.1679, 0.5], ["Y", "2c", 0.5, 0, 0.5]], "relaxed_in": "r²SCAN", "before_relaxation": {"source": "a calculated one from the Alexandria database", "space_group": "Cmmm", "cell": {"a": 5.241, "b": 15.687, "c": 5.245}, "sites": [["La", "2a", 0, 0, 0], ["La", "4i", 0, 0.3328, 0], ["La", "4j", 0, 0.1662, 0.5], ["Y", "2c", 0.5, 0, 0.5]]}}, "values": {"formation_energy_eV_per_atom": 0.006, "energy_above_hull_meV_per_atom": 6, "cohesive_energy_eV_per_atom": 3.96, "band_gap_eV": 0.0, "states_at_fermi_level_per_eV_per_atom": 1.29, "unenhanced_sommerfeld_coefficient_mJ_per_K2_per_mol_of_atoms": 3.04, "density_g_per_cm3": 5.82, "volume_Å3_per_atom": 37.23, "magnetic_order": "antiferromagnetic", "kind_of_order_is_decided_in_this_method": true, "net_moment_μB_per_formula_unit": 0.0, "dimensions_of_bonding": 3, "is_polar": false, "nearest_neighbours_Å": {"La–La": 3.71, "La–Y": 3.73}, "neighbours": {"La1": "8 La (4 at 3.73 and 4 at 3.74 Å) and 4 Y at 3.78 Å [cuboctahedron]", "La2": "10 La at 3.72 to 3.78 Å and 2 Y at 3.73 Å [cuboctahedron]", "La3": "10 La at 3.71 to 3.78 Å and 2 Y at 3.75 Å [cuboctahedron]", "Y": "12 La (4 at 3.73, 4 at 3.75 and 4 at 3.78 Å) [cuboctahedron]"}, "lowest_mixture_of_other_formulas": [{"formula": "La", "share_of_atoms": 0.833}, {"formula": "Y", "share_of_atoms": 0.167}], "energy_above_that_mixture_meV_per_atom": 6}, "notes_on_the_results": {"notes": ["DFT reaches this structure both by itself and after a learned potential has taken the relaxation's first steps. No distortion of lower symmetry was looked for, except any that an order of spins or orbitals brings, so the crystal may be unstable against one.", "Another structure of this formula, one built by analogy with a form of La₅Mg, in space group R32, lies 16 meV per atom above the crystal.", "The relaxed crystal is itself among the listed phases, one from Alexandria.", "In its magnetic order, a distortion shifts atoms by up to 0.02 Å, which is averaged out in the structure that is given."]}, "run_times": {"relaxation_and_ground_state": ["The learned potential PET-MAD, first guess at the structure, which DFT may not use (6 atoms): 9 s on 4 vCPUs (Intel Xeon).", "r²SCAN single point, 11 runs: from 10 s (6 atoms, 160 k-points, light settings) to 1.7 min (12 atoms, 80 k-points, spin-polarised, light settings) on 4 vCPUs (AMD EPYC), summing to 7.6 min.", "r²SCAN single point, 5 runs (spin-polarised, light settings): from 32 s (12 atoms, 96 k-points) to 43 s (24 atoms, 48 k-points) on 16 vCPUs (AMD EPYC), summing to 3.1 min.", "r²SCAN relaxation, 9 runs (spin-polarised): from 18 s (6 atoms, 200 k-points, 2 steps) to 3.3 min (12 atoms, 245 k-points, 3 steps) on 16 vCPUs (AMD EPYC), summing to 14 min.", "r²SCAN relaxation (6 atoms, 75 k-points, spin-polarised, 6 steps): 51 s on 4 vCPUs (AMD EPYC).", "r²SCAN single point with band energies (24 atoms, 100 k-points, bands at 76 k-points, spin-polarised): 3.5 min on 16 vCPUs (AMD EPYC).", "Together these used 6.0 vCPU-hours."]}}